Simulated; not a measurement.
{"formula": "Sr3Ge2B6O16", "space_group": "P-1", "property": "point defect", "of": {"defect": "Si on B's site", "site": ["B", "2i", 0.2707, 0.7422, 0.3042]}, "method": {"name": "r²SCAN supercell at one k-point, searched from several starting structures in PBEsol, corrected for its size, and set against HSE06's band edges", "program": "VASP 6.6.1, with our DFT code for the band edges and the permittivity, and pydefect 0.10.1 for the correction"}, "notes": ["Only the nearest neighbours are listed, so longer bonds may be left out.", "The remaining notes are on the crystal's structure and ground state.", "The gap in r²SCAN is typically 20 to 30% too narrow, by our tests."], "caution": "Some of these results are doubtful; see the notes after them.", "values": {"stable_charges": null, "transition_levels": null, "formation_energy_with_fermi_level_at_valence_band_top_eV": null, "formation_energy_with_fermi_level_in_mid_gap_eV": null}, "structure": {"cell": {"a": 5.005, "b": 7.343, "c": 8.483, "alpha": 76.49, "beta": 77.2, "gamma": 89.74}, "sites": [["Sr", "1a", 0, 0, 0], ["Sr", "2i", 0.0967, 0.593, 0.7575], ["Ge", "2i", 0.2991, 0.1856, 0.553], ["B", "2i", 0.2707, 0.7422, 0.3042], ["B", "2i", 0.46, 0.3117, 0.9606], ["B", "2i", 0.4611, 0.0903, 0.2409], ["O", "2i", 0.0293, 0.3074, 0.6406], ["O", "2i", 0.1869, 0.3216, 0.9883], ["O", "2i", 0.266, 0.1827, 0.3535], ["O", "2i", 0.2935, 0.9639, 0.6885], ["O", "2i", 0.3312, 0.9347, 0.2043], ["O", "2i", 0.3748, 0.6112, 0.1974], ["O", "2i", 0.3871, 0.704, 0.454], ["O", "2i", 0.409, 0.7719, 0.9147]], "relaxed_in": "r²SCAN", "starting_structure": "a measured one from the Crystallography Open Database"}, "ground_state": {"method": "r²SCAN", "program": "our DFT code", "energy_above_hull_meV_per_atom": 0, "magnetic_order": "none"}, "notes_on_the_results": {"notes": ["Charges from +1 to −1 were calculated, in a supercell of 108 atoms whose images lie 10.2 Å apart. There, at one mean-value k-point, away from Γ, VASP relaxed 14 defect structures with PBEsol, and then, with r²SCAN, the best at each charge that the defect held. A relaxation stops, often at its first step in the second functional, once it is predicted to gain under 4 meV more in the first or 8 meV in the second, and that gain is counted. One that runs out of steps may have up to 50 meV left. The size correction (after Kumagai and Oba) uses a static permittivity of 7.4 to 9.2 by axis. Of three sites it is on the one that is lowest at a charge of +1, by 0.29 and 0.84 eV in PBEsol. Its other charges were started only there, and on another site its levels may differ.", "The band edges are HSE06's, by our DFT code, 6.6 eV apart. Aligned by the mean electrostatic potential, HSE06's valence-band top lies 0.87 eV below r²SCAN's, and its conduction-band bottom 0.36 eV above r²SCAN's, whose gap is 5.38 eV with the supercell's settings. Unless it is said below, a deep level stays put while those edges move, so its depth changes by that edge's shift.", "The defect's levels aren't settled, since at a charge of 0 a run didn't finish or didn't settle.", "The study goes on without counting those runs of the defect, so none of the numbers below is settled. As the Fermi level rises through the gap, the defect's charge goes from +1 to −1. (+1/−1) lies 4.49 eV above the valence-band top and 2.12 eV below the conduction-band bottom. It takes more than one electron at once (negative U), and there the charge 0 lies 0.47 eV higher. A missing state could only deepen the donor level.", "At a charge of +1, it has 4 O at 1.61 Å, where B had 4 O at 1.46 to 1.49 Å. At a charge of −1, it has 4 O at 1.63 to 1.68 Å, where B had 4 O at 1.46 to 1.49 Å, and lies 0.3 Å off the site, and one O atom has moved 1.6 Å off its site.", "Formation energy, not settled: 0.66 eV with the Fermi level in mid-gap (−2.64 eV at the valence-band top and −0.27 eV at the conduction-band bottom), under the conditions of growth that favour the defect most, with chemical potentials, counted from the elements at 0 K, of −3.75 eV for Si and −2.61 eV for B, in equilibrium with elemental Ge, solid SrGeO₃ from the Materials Project, solid SrGe₄O₉ from the Materials Project and solid Sr₃Si₂B₆O₁₆ (structure by analogy). Where the energy is below zero, the defect would form until it had moved the Fermi level.", "At a charge of −1 the defect can capture a hole from the valence-band top, which frees 4.02 eV. Its luminescence isn't settled, since its levels aren't, so these numbers are only for information. The atoms then rearrange, by 12.7 amu^½ Å in mass-weighted distance, and give 2.57 eV to phonons, so the emission peaks at 1.45 eV. Of that relaxation, 0.37 eV is the correction for the cell's size, mostly for the ions' polarisation beyond it. The motion and its forces are only those within the cell. An atom moves by 1.5 Å or more, so that distance is too long if a like site lies nearer. By the forces that set off that motion, the phonons' mean energy is 45 meV, and so the Huang–Rhys factor is 57. That makes the band 0.80 eV wide at half its height in the cold, and 0.96 eV at 300 K. The two states' parabolas cross 0.20 eV up, which is the classical barrier to capture without light. Any error in HSE06's gap passes into these energies. This capture is at the level (0/−1), 4.02 eV above the valence-band top and 2.58 eV below the conduction-band bottom. That isn't among the levels above, since the state at a charge of 0 misses being stable by 0.47 eV where it comes nearest. In that state, with one unpaired electron and 81% of the atoms' spin on one Ge and two O, it has 4 O at 1.59 to 1.64 Å, where B had 4 O at 1.46 to 1.49 Å.", "At a charge of 0 at least one starting structure didn't settle, or rearranged the whole cell, and is left out."], "on_the_method": {"known_error": "Twenty donors' levels were 0.15 eV from measured ones on average, but the seven deeper than 0.1 eV were 0.4 off and the worst 1.4; formation energies were 0.5 eV off for Schottky and Frenkel pairs, nearly all in halides, and a like calculation of neutral oxygen vacancies was 0.8 eV off."}}, "run_times": {"this_property": ["Our DFT code, r²SCAN single point (27 atoms, 36 k-points): 20 s on 4 vCPUs (Intel Xeon).", "Our DFT code, HSE06 single point with band energies (27 atoms, 24 k-points, bands at 1 k-point): 2.9 min on 16 vCPUs (Intel Xeon).", "Our DFT code, r²SCAN single point with band energies (27 atoms, 72 k-points, bands at 4 k-points): 16 s on 16 vCPUs (Intel Xeon).", "Our DFT code, r²SCAN DFPT Γ-point phonons, permittivity and Born charges with their ground state (27 atoms, 36 k-points, further k-points of its own for the field's response): 73 s on 16 vCPUs (AMD EPYC).", "pydefect, finite-size charge corrections, 15 runs: 2 to 4 s each on 4 vCPUs, summing to 39 s.", "Its runs, timed or not, include those on the perfect crystal, and any on an element, but not those behind its hull of competing phases."]}}